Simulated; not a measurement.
{"formula": "Li2Pt", "space_group": "P6/mmm", "property": "orbital make-up of the electronic states", "method": {"name": "r²SCAN, with Löwdin's projections of the states", "program": "our DFT code", "known_error": "In our tests on 61 crystals, our DFT code and VASP agreed within 0.05 eV on a centre and 1 point on a share nine times in ten, but another choice of orbitals often changes a share by 10 to 60% of itself, and typically moves a centre by 0.1 eV, or by 0.3 for an early metal's d and 0.7 for a metal's p."}, "notes": ["Our DFT code projects the states on free atoms' orbitals, made orthogonal by Löwdin's method, and our own script averages over energy, so counts and shares are approximate.", "A shell's centre is the mean energy of the middle 80% of its filled states, over all its element's atoms, and its marks are the means around their 10% and 90% points. Its count includes its share of the bonds, so a formally empty shell has one too.", "Energies are from the Fermi level, and states are counted down to −12 eV. A shell may have gaps between its marks, so its centre is a mean and needn't be a level. Weight in a distant band can pull a mark far out, and the centre too.", "Densities of states are of both spins, and are converged to about 5%, except beside narrow peaks and in dips. Those at the Fermi level are averaged over about 0.1 eV, so beside a steep edge they take in its tail.", "These states are calculated without spin–orbit coupling, which would split Pt 5d."], "caution": "Some of these results are doubtful; see the notes after them.", "structure": {"cell": {"a": 4.165, "c": 2.66}, "sites": [["Li", "2c", "1/3", "2/3", 0], ["Pt", "1b", 0, 0, 0.5]], "relaxed_in": "r²SCAN", "starting_structure": "a measured one from the Crystallography Open Database"}, "values": {"filled_shells": {"Pt 5d": {"electrons_per_atom": 9.4, "centre_eV": -2.86, "lower_mark_eV": -4.2, "upper_mark_eV": -1.4}}, "states_at_the_fermi_level_per_eV_per_atom": 0.22, "mean_states_per_eV_per_atom_in_ranges_from_the_fermi_level": {"−1.5 to 0 eV": 0.31, "−0.3 to 0 eV": 0.21, "0 to 0.3 eV": 0.24, "0 to 1.5 eV": 0.31}, "shares_at_the_fermi_level_percent": {"Pt 5d": 32, "the rest": 68}, "states_at_the_fermi_level_per_eV_per_atom_of_its_element": {"Pt 5d": 0.21}}, "ground_state": {"method": "r²SCAN", "program": "our DFT code", "energy_above_hull_meV_per_atom": 0, "magnetic_order": "none"}, "notes_on_the_results": {"notes": ["Within 1.5 eV of the Fermi level the density of states, per eV and atom and averaged over about 0.1 eV, is highest (0.53) at the lower end of that range. Within 1.5 eV of the Fermi level it is lowest (0.18) at −0.50 eV.", "The rest of the states lies in shells that aren't named, such as most elements' outer s, or in no orbital, as between the atoms. At the Fermi level it is so large that the named shells are a poor description. Most metals' empty p shells aren't projected on, so their neighbours' counts and shares take in part of that weight."]}, "run_times": {"this_property": ["Our DFT code, r²SCAN single point with density of states (3 atoms, 1,300 k-points, 8,100-point k-mesh for the density of states): 7 s on 4 vCPUs (AMD EPYC)."]}}